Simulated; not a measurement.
{"formula": "C15H10F6S2", "space_group": "P-1", "property": "spin–orbit splittings at the band edges", "method": {"name": "r²SCAN with spin–orbit coupling", "program": "dft", "known_error": "In our tests on 11 semiconductors with no atom heavier than tellurium, r²SCAN's split-off energies were typically 5% under the measured ones (in Carrier and Wei, arXiv:cond-mat/0403409), while its gaps are usually too narrow, and its spin splittings have had only one test against measurement (Sakano et al., arXiv:1205.3005)."}, "notes": ["The bands, and so the gap, were made self-consistent with spin–orbit coupling, with no atom moved.", "The crystal has an inversion, which with time reversal keeps every level twofold, so no band's spins are split.", "Coordinates of k are in the reciprocal axes of the conventional cell.", "The remaining notes are on the crystal's structure and ground state.", "In a crystal of molecules, the gap in r²SCAN+rVV10 was typically 35 to 45% narrower than by G₀W₀ in our tests."], "structure": {"cell": {"a": 8.511, "b": 9.53, "c": 10.506, "alpha": 77.53, "beta": 66.24, "gamma": 66.58}, "sites": [["C", "2i", 0.0214, 0.125, 0.1985], ["C", "2i", 0.0594, 0.76, 0.4619], ["C", "2i", 0.0796, 0.886, 0.3521], ["C", "2i", 0.2032, 0.0502, 0.1749], ["C", "2i", 0.2383, 0.9117, 0.2612], ["C", "2i", 0.2674, 0.7102, 0.0502], ["C", "2i", 0.2628, 0.2747, 0.7647], ["C", "2i", 0.3103, 0.5763, 0.1495], ["C", "2i", 0.3231, 0.4138, 0.7442], ["C", "2i", 0.3477, 0.3215, 0.2818], ["C", "2i", 0.4097, 0.5478, 0.2351], ["C", "2i", 0.4211, 0.8064, 0.2521], ["C", "2i", 0.4323, 0.4002, 0.3089], ["C", "2i", 0.443, 0.135, 0.741], ["C", "2i", 0.4895, 0.6515, 0.2469], ["H", "2i", -0.0577, 0.8027, 0.5556], ["H", "2i", -0.0416, 0.3312, 0.5727], ["H", "2i", 0.0426, 0.7701, 0.8528], ["H", "2i", 0.1339, 0.7967, 0.0976], ["H", "2i", 0.181, 0.7089, 0.4905], ["H", "2i", 0.3091, 0.0889, 0.0956], ["H", "2i", 0.3699, 0.7648, 0.0155], ["H", "2i", 0.2673, 0.6745, 0.9584], ["H", "2i", 0.3427, 0.209, 0.3237], ["H", "2i", 0.5049, 0.3567, 0.3811], ["S", "2i", 0.1085, 0.9695, 0.6725], ["S", "2i", 0.2437, 0.4235, 0.164], ["F", "2i", 0.1463, 0.265, 0.8966], ["F", "2i", 0.1787, 0.285, 0.6771], ["F", "2i", 0.2013, 0.5159, 0.8417], ["F", "2i", 0.3231, 0.4897, 0.6179], ["F", "2i", 0.4161, 0.0175, 0.837], ["F", "2i", 0.5012, 0.9194, 0.3858]], "relaxed_in": "r²SCAN+rVV10", "starting_structure": "a measured one from the Crystallography Open Database"}, "values": {"r²SCAN_gap_without_the_coupling_eV": 2.93, "r²SCAN_gap_with_the_coupling_eV": 2.93, "valence_top_at": "zone-boundary point k = (0.5, 0.5, 0)", "conduction_bottom_at": "Γ", "valence_spin_splitting_meV": 0, "valence_spin_splitting_coefficient_α_eV_Å": 0, "conduction_spin_splitting_meV": 0, "conduction_spin_splitting_coefficient_α_eV_Å": 0}, "ground_state": {"method": "r²SCAN+rVV10", "program": "dft", "energy_above_hull_meV_per_atom": 256, "magnetic_order": "none"}, "notes_on_the_results": {"notes": ["Without the coupling, the valence edge at the zone-boundary point k = (0.5, 0.5, 0) has three levels within 241 meV. With it, the second pair of levels there lies 230 meV lower than the first, and the third 241 meV lower. The closest fit to one threefold level has a split-off energy of under 1 meV. That doesn't count as a value, since unrelated levels can fit so small an energy by chance.", "Without the coupling, the conduction edge isn't a threefold level that lies clear of the other bands, so it gets no split-off energy.", "The remaining notes are on the crystal's structure and ground state.", "Its volume ends 10% smaller and its cell's c ends 6% shorter than in the measured structure from which it began. The calculation leaves out thermal and zero-point expansion."]}, "run_times": {"this_property": ["r²SCAN single point, 2 runs (66 atoms): 19 s (18 k-points) and 52 s (75 k-points) on 16 vCPUs (Intel Xeon).", "r²SCAN single point with band energies, 2 runs (66 atoms, 18 k-points): 32 s (bands at 42 k-points) and 52 s (bands at 69 k-points) on 16 vCPUs (Intel Xeon).", "r²SCAN+SOC single point with band energies (66 atoms, 18 k-points, with a search for the band edges over many further k-points): 62 s on 16 vCPUs (Intel Xeon).", "Together these used 58 vCPU-minutes."]}}